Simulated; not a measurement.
{"reaction": "Co(tfac)2 → Co(tfac) + tfac", "what": "Loss of tfac from bis(trifluoroacetylacetonato)cobalt as a radical, in the gas", "ligands": {"tfac": "trifluoroacetylacetonato"}, "about": "Each species is calculated as one uncharged molecule in vacuum, in its lowest form found, whatever its form in a real solid, liquid or vapour. Molecules are chosen to fill series, and some have never been made.", "series": ["Loss of tfac from M(tfac)2 as a radical, in the gas", "Loss of X from CoX2 as a radical, in the gas"], "method": {"program": "The DFT code, in Gaussian basis sets, with all electrons and scalar relativity (X2C).", "structures": "Shapes, conformers and spins were searched with the learned potential OrbMol-v2. The lowest few of each spin were then relaxed in PBE0-D3(BJ), which also gave the harmonic vibrations. That used x2c-TZVPPall on C and H, and the energies' basis on other atoms.", "energies": "Single points on those structures, each with a search for lower electronic states, in x2c-TZVPPall (quadruple zeta from K on) with added diffuse functions, and with no counterpoise correction. Open shells are unrestricted, and so is a singlet where that lowers it. Each species has the spin that is lowest in ωB97M-V, which is the main method. ωB97M(2) is a double hybrid. Its second-order term can fail badly for a partly filled d shell, above all in the first row.", "thermal_terms": "An ideal gas at 1 bar, of rigid rotors with PBE0-D3(BJ)'s unscaled harmonic vibrations. The entropy of modes under about 100 cm⁻¹ is damped by Grimme's formula. Only one conformer counts, so entropies and free energies of floppy molecules are rough. All the methods share these terms, and the spin–orbit shift.", "charges_and_bond_orders": "Intrinsic charges and spin populations come from the DFT code's own form of intrinsic atomic orbitals, and bond orders are Wiberg–Mayer indices in similar orbitals.", "spin_orbit_coupling": "Only degenerate radicals' first-order lowering is counted, from their PBE0 orbitals, or for a free atom from the DFT code's built-in PBE atom."}, "check_against_measurements": "This reaction counts as unchecked, as the check had too few cases like it. On 30 measured transition metals' bond enthalpies (nearly all to F, Cl or methyl, and none of them to Zr or Hf), ωB97M-V is off by a mean of 18 kJ/mol (4.8%), and passes the marks that were set beforehand.", "check_of_the_search": "Of 139 random reactions that were searched again, with 2.5 times the effort and other random starts, 0 of 263 species and 2 of 32 saddles came out over 4 kJ/mol lower. The largest fall in a barrier was 41 kJ/mol (13%). The reaction enthalpies moved by a mean of 0.1 kJ/mol (0.04%). That leaves out 1 whose repeat hadn't ended.", "products_less_reactants": {"enthalpy_at_298_K_kJ_per_mol": {"ωB97M-V": 443.8, "PBE0-D3(BJ)": 446.2, "r²SCAN-D4": 436.7, "ωB97M(2)": 427.6}, "agreement": "The 4 values agree on its sign. They span 19 kJ/mol, or 4% of ωB97M-V's.", "its_parts_kJ_per_mol": {"ωB97M-V electronic energy": 455.3, "spin–orbit shift": 0.0, "PBE0-D3(BJ) zero-point energy": -11.6, "heating to 298 K": 0.1}, "PBE0-D3(BJ)_entropy_at_298_K_J_per_mol_K": 206, "ωB97M-V_Gibbs_energy_at_1_bar_kJ_per_mol": {"298 K": 382, "500 K": 338, "700 K": 294}, "D3(BJ)_dispersion's_part_of_PBE0's_value_kJ_per_mol": 9.7}, "the_broken_bond_in_PBE0-D3(BJ)": {"ligand": "tfac", "binds": "by 2 of its 2 possible donor atoms", "distances_Å": {"Co–O": [1.932, 1.932]}, "sum_of_those_bonds'_orders": 0.61, "ligand's_intrinsic_charge_e": -0.68, "ligand's_Bader_charge_e": -0.71, "electronic_energy_to_part_the_unrelaxed_fragments_kJ_per_mol": 521, "their_relaxation_afterwards_kJ_per_mol": {"the rest": -12, "the ligand": -51}}, "ceilings_on_the_rate": {"method": "A rough ceiling, as no path was searched: the equilibrium constant, times the rate at which the two products would rejoin if every collision of hard spheres 5 Å across did so, and at most kT/h. A barrier to rejoining, a change of spin or the need to line up makes the real rate lower, perhaps by powers of ten. It's the forward rate alone, in the high-pressure limit, so a small molecule at a reactor's pressure can be far slower, and a surface far faster. The rates aren't checked against measurements, and an error of 10 kJ/mol changes one 8-fold at 300 °C. The methods share their entropies, whose error can be tenfold too, and isn't in the spread.", "200 °C": {"log10_of_the_rate_per_s": {"ωB97M-V": -28.4, "PBE0-D3(BJ)": -28.7, "r²SCAN-D4": -27.6, "ωB97M(2)": -26.6}, "spread_across_methods_in_powers_of_ten": 2.1, "in_ωB97M-V": {"set_by": "the products' parting", "ΔH_kJ_per_mol": 442, "log10_of_the_prefactor_of_exp(−ΔH/RT)_per_s": 20.4}}, "300 °C": {"log10_of_the_rate_per_s": {"ωB97M-V": -19.8, "PBE0-D3(BJ)": -20.0, "r²SCAN-D4": -19.1, "ωB97M(2)": -18.3}, "spread_across_methods_in_powers_of_ten": 1.7, "in_ωB97M-V": {"set_by": "the products' parting", "ΔH_kJ_per_mol": 441, "log10_of_the_prefactor_of_exp(−ΔH/RT)_per_s": 20.4}}, "400 °C": {"log10_of_the_rate_per_s": {"ωB97M-V": -13.8, "PBE0-D3(BJ)": -13.9, "r²SCAN-D4": -13.2, "ωB97M(2)": -12.5}, "spread_across_methods_in_powers_of_ten": 1.4, "in_ωB97M-V": {"set_by": "the products' parting", "ΔH_kJ_per_mol": 440, "log10_of_the_prefactor_of_exp(−ΔH/RT)_per_s": 20.4}}}, "species": [{"species": "Co(tfac)2", "name": "bis(trifluoroacetylacetonato)cobalt", "formula": "C10H8CoF6O4", "spin": "quartet", "⟨S²⟩_in_ωB97M-V": 3.758, "spins_tried": ["doublet", "quartet"], "electronic_energies_of_other_low_spins_over_this_one_kJ_per_mol": {"doublet": {"ωB97M-V": 40.9, "PBE0-D3(BJ)": 51.2, "r²SCAN-D4": 17.3, "ωB97M(2)": 10.3}}, "starts_relaxed": {"by the learned potential": 66, "by DFT, until clearly higher": 6}, "in_PBE0-D3(BJ)": {"bonds_to_the_centre": [{"ligand": "tfac", "count": 2, "binds": "by 2 of its 2 possible donor atoms", "distances_Å": {"Co–O": [1.932, 1.932]}, "sum_of_those_bonds'_orders": 0.61, "ligand's_intrinsic_charge_e": -0.68}], "angles_degrees": {"O–Co–O": [96, 116, 117, 118]}, "centre's_charge_e": {"intrinsic": 1.37, "Bader": 1.42}, "centre's_intrinsic_spin_population": 2.72, "dipole_moment_D": 4.14, "highest_filled_level_eV": -7.36, "orbital_gap_eV": 5.18, "zero_point_energy_kJ_per_mol": 474.2, "entropy_at_298_K_J_per_mol_K": 656, "strongest_harmonic_infrared_bands_[cm⁻¹,km/mol]": [[1196, 459], [1221, 399], [1337, 750], [1585, 504], [1663, 1017]], "atoms_Å": "Co 0.000 0.000 0.000; F 1.680 0.828 -4.856; C 0.718 1.120 -3.977; F 0.694 2.444 -3.827; F -0.445 0.745 -4.512; C 0.920 0.434 -2.618; O 0.010 0.721 -1.793; C 2.020 -0.387 -2.446; C 2.315 -1.078 -1.255; C 3.539 -1.936 -1.195; O 1.616 -1.038 -0.204; H 2.695 -0.505 -3.279; H 3.244 -2.958 -0.950; H 4.098 -1.932 -2.127; H 4.178 -1.585 -0.383; F 0.402 2.157 4.038; C -0.767 2.312 3.414; F -1.728 2.292 4.342; F -0.776 3.518 2.848; C -0.944 1.222 2.347; O -0.039 1.255 1.468; C -2.019 0.359 2.452; C -2.289 -0.685 1.544; C -3.491 -1.548 1.764; O -1.588 -0.963 0.533; H -2.694 0.493 3.282; H -3.178 -2.592 1.804; H -4.030 -1.291 2.673; H -4.159 -1.447 0.906"}}, {"species": "Co(tfac)", "name": "(trifluoroacetylacetonato)cobalt", "formula": "C5H4CoF3O2", "spin": "triplet", "⟨S²⟩_in_ωB97M-V": 2.062, "spins_tried": ["singlet", "triplet", "quintet"], "electronic_energies_of_other_low_spins_over_this_one_kJ_per_mol": {"quintet": {"ωB97M-V": 53.9, "PBE0-D3(BJ)": 38.1, "r²SCAN-D4": 59.2, "ωB97M(2)": 69.4}, "broken-symmetry singlet (a mixture of spins, with ⟨S²⟩ = 0.87 in ωB97M-V)": {"ωB97M-V": 54.3, "PBE0-D3(BJ)": 56.0, "r²SCAN-D4": 56.9, "ωB97M(2)": 42.7}}, "starts_relaxed": {"by the learned potential": 58, "by DFT, until clearly higher": 6}, "in_PBE0-D3(BJ)": {"bonds_to_the_centre": [{"ligand": "tfac", "count": 1, "binds": "by 2 of its 2 possible donor atoms", "distances_Å": {"Co–O": [1.871, 1.875]}, "sum_of_those_bonds'_orders": 0.74, "ligand's_intrinsic_charge_e": -0.75}], "angles_degrees": {"O–Co–O": [108]}, "centre's_charge_e": {"intrinsic": 0.75, "Bader": 0.81}, "centre's_intrinsic_spin_population": 1.98, "dipole_moment_D": 3.21, "highest_filled_level_eV": -5.59, "orbital_gap_eV": 3.77, "zero_point_energy_kJ_per_mol": 235.8, "entropy_at_298_K_J_per_mol_K": 445, "strongest_harmonic_infrared_bands_[cm⁻¹,km/mol]": [[1184, 240], [1215, 190], [1327, 390], [1500, 210], [1602, 255]], "atoms_Å": "Co 0.000 0.000 0.000; F 1.291 0.146 4.317; C 1.513 -0.985 3.641; F 2.726 -1.427 3.984; F 0.624 -1.889 4.064; C 1.357 -0.747 2.136; O 0.199 -0.321 1.837; C 2.445 -1.006 1.310; C 2.541 -0.829 -0.089; C 3.844 -1.131 -0.764; O 1.611 -0.420 -0.854; H 3.335 -1.367 1.801; H 4.580 -1.549 -0.080; H 4.243 -0.211 -1.199; H 3.673 -1.827 -1.587"}}, {"species": "tfac", "name": "the neutral radical of the trifluoroacetylacetonato ligand", "formula": "C5H4F3O2", "smiles": "CC(=O)C=C([O])C(F)(F)F", "spin": "doublet", "⟨S²⟩_in_ωB97M-V": 0.773}], "run_times": ["search over shapes, conformers and spins, with the learned potential OrbMol-v2, 3 runs (14 to 29 atoms): 53 to 463 s each on 4 vCPUs (AMD EPYC).", "PBE0-D3(BJ) relaxations and vibrations, in the DFT code (29 atoms): 6,614 s on 16 vCPUs (AMD EPYC).", "single points in four functionals, with PBE0's charges and bond orders, in the DFT code, 2 runs (29 atoms): 791 to 1,313 s each on 16 vCPUs (AMD EPYC).", "PBE0-D3(BJ) relaxations and vibrations, in the DFT code, 2 runs (14 to 15 atoms): 89 to 3,472 s each on 8 vCPUs (AMD EPYC).", "single points in four functionals, with PBE0's charges and bond orders, in the DFT code, 4 runs (14 to 15 atoms): 87 to 880 s each on 8 vCPUs (AMD EPYC).", "PBE0-D3(BJ) single points of the two unrelaxed fragments, in the DFT code (15 atoms): 49 s on 8 vCPUs (AMD EPYC)."]}